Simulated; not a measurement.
{"formula": "BiPO4", "space_group": "P3_121", "property": "point defect", "of": {"defect": "Bi vacancy"}, "method": {"name": "r²SCAN supercell at one k-point, searched from several starting structures in PBEsol, corrected for its size, and set against HSE06's band edges", "program": "VASP 6.6.1, with our DFT code for the band edges and the permittivity, and pydefect 0.10.1 for the correction"}, "notes": ["Charges from +3 to −3 were calculated, in a supercell of 54 atoms whose images lie 9.5 Å apart. There, at one mean-value k-point, away from Γ, VASP relaxed 50 defect structures with PBEsol, and then, with r²SCAN, the best at each charge that the defect held. A relaxation stops, often at its first step in the second functional, once it is predicted to gain under 4 meV more in the first or 8 meV in the second, and that gain is counted. One that runs out of steps may have up to 50 meV left. The size correction (after Kumagai and Oba) uses a static permittivity of 20 to 21 by axis.", "The band edges are HSE06's, by our DFT code, 5.8 eV apart. Aligned by the mean electrostatic potential, HSE06's valence-band top lies 0.63 eV below r²SCAN's, and its conduction-band bottom 0.23 eV above r²SCAN's, whose gap is 4.91 eV with the supercell's settings. These values leave out spin–orbit coupling, which narrows the ground state's gap by 0.84 eV. Unless it is said below, a deep level stays put while those edges move, so its depth changes by that edge's shift.", "Only the nearest neighbours are listed, so longer bonds may be left out.", "The remaining notes are on the crystal's structure and ground state.", "A real form can lie above another if it is made at high pressure or temperature. DFT can also misrank two forms, as r²SCAN puts rutile above anatase, and hcp Co above bcc.", "With spin–orbit coupling a gap in r²SCAN is usually too narrow, so it needn't be nearer the real one than the gap without."], "caution": "Some of these results are doubtful; see the notes after them.", "values": {"stable_charges": null, "transition_levels": null, "formation_energy_with_fermi_level_at_valence_band_top_eV": null, "formation_energy_with_fermi_level_in_mid_gap_eV": null}, "structure": {"cell": {"a": 7.004, "c": 6.473}, "sites": [["Bi", "3a", 0.4847, 0, "1/3"], ["P", "3b", 0.4388, 0, "5/6"], ["O", "6c", 0.1231, 0.6237, 0.3268], ["O", "6c", 0.158, 0.3931, 0.0382]], "relaxed_in": "r²SCAN", "starting_structure": "a calculated one from the Materials Project"}, "ground_state": {"method": "r²SCAN", "program": "our DFT code", "energy_above_hull_meV_per_atom": 10, "magnetic_order": "none"}, "notes_on_the_results": {"notes": ["The defect's levels aren't settled, since at a charge of +3, +2, +1 and 0 the whole cell rearranged. Started from the same rearrangement, the perfect supercell gains nothing that matters in PBEsol, so the rearrangement is the defect's own, and reaches too far for this cell.", "The study goes on without counting those runs of the defect, so none of the numbers below is settled. That leaves no calculated state at a charge of +2, though one there may be stable. It may lie far lower, so any formation energy below may be far too high, and any charge beyond those that were calculated is a guess. As the Fermi level rises through the gap, the defect's charge goes from +1 to −2, then −3. (+1/−2) isn't settled: at a charge of 0, a state that holds its hole may be missing. The charge of +1 may not be stable at all, since the state at a charge of 0 may lie lower. (−2/−3) lies 1.64 eV above the valence-band top and 4.14 eV below the conduction-band bottom: its hole traps itself on a pair of O that were 2.42 Å apart. That comes from the closed shell's own orbital, counted from the band edge, which avoids the self-interaction that spreads such a carrier. This level moves with that edge, so HSE06's shift is no part of its depth.", "At a charge of −3, its 6 nearest O (at first 2.22 to 2.59 Å away) move about 0.2 Å outwards. At a charge of +1, one O atom nearby moves 1.8 Å, and then has 2 O at 1.43 to 1.50 Å. At a charge of −2 the defect has the trapped hole. It is shared by two O, which close from 2.42 to 2.24 Å and hold 61% and 27% of its orbital.", "Formation energy, not settled: 0.56 eV with the Fermi level in mid-gap (5.52 eV at the valence-band top and −8.11 eV at the conduction-band bottom), under the conditions of growth that favour the defect most, with a chemical potential, counted from the element at 0 K, of −2.84 eV for Bi, in equilibrium with O₂ gas at 1000 K and 1 bar and solid Bi₂P₄O₁₃ from the Materials Project. Under the conditions that favour it least, it costs 2.84 eV more. Where the energy is below zero, the defect would form until it had moved the Fermi level.", "At a charge of −2 the defect can capture an electron from the conduction-band bottom, which frees 4.14 eV. Its luminescence isn't settled, since its levels aren't, so these numbers are only for information. The atoms then move, by 5.0 amu^½ Å in mass-weighted distance, and give 1.73 eV to phonons, so the emission peaks at 2.41 eV. Of that relaxation, 0.55 eV is the correction for the cell's size, mostly for the ions' polarisation beyond it. The motion and its forces are only those within the cell. By the forces that set off that motion, the phonons' mean energy is 70 meV, and so the Huang–Rhys factor is 25. That makes the band 0.82 eV wide at half its height in the cold, and 0.88 eV at 300 K. The two states' parabolas cross 0.84 eV up, which is the classical barrier to capture without light. Any error in HSE06's gap passes into these energies.", "At a charge of +3, +1, 0 and −1 at least one starting structure didn't settle, or rearranged the whole cell, and is left out. At a charge of −1 or above, the vacancy's holes can bond the anions around it in many ways. So further starting structures brought those anions together, or moved one towards the empty site. The most promising new structures, if any, were also relaxed in r²SCAN, and count where it finds them clearly lower. A still lower one isn't ruled out.", "These further numbers aren't settled. States at a charge of +3, +2, +1 and 0 aren't counted, since the whole cell rearranged. If they are counted, then by r²SCAN's own states, at +3, +2, +1, 0, −1 and −3, without the trapped one, (+3/+1) lies 0.75 eV above the valence-band top, the metastable (0/−1) lies 0.97 eV above the valence-band top, (+1/−3) lies 1.22 eV above the valence-band top, the uncounted state at a charge of +2 misses being stable by 0.69 eV and the uncounted state at a charge of 0 misses being stable by 0.52 eV.", "The remaining notes are on the crystal's structure and ground state.", "The crystal lies 10 meV per atom above another structure of this formula, one from the Materials Project in space group P2_1/c.", "Without spin–orbit coupling, a wide gap in r²SCAN of an oxide of Bi is typically within about 10% of the measured edge of absorption."], "on_the_method": {"known_error": "This sort of defect wasn't checked systematically, but donors' levels deeper than 0.1 eV were 0.4 eV from measured ones on average, and anion vacancies' 0.6 eV; formation energies were 0.5 eV off for Schottky and Frenkel pairs, nearly all in halides, and a like calculation of neutral oxygen vacancies was 0.8 eV off."}}, "run_times": {"this_property": ["Our DFT code, r²SCAN single point (18 atoms, 48 k-points): 12 s on 4 vCPUs (AMD EPYC).", "Our DFT code, HSE06 single point with band energies (18 atoms, 3×3×3 k-mesh, bands at 3 k-points): 53 s on 16 vCPUs (Intel Xeon).", "Our DFT code, r²SCAN single point with band energies (18 atoms, 80 k-points, bands at 4 k-points): 20 s on 4 vCPUs (Intel Xeon).", "Our DFT code, r²SCAN DFPT Γ-point phonons, permittivity and Born charges with their ground state (18 atoms, 48 k-points, further k-points of its own for the field's response): 47 s on 16 vCPUs (AMD EPYC).", "pydefect, finite-size charge corrections, 65 runs: 1 to 5 s each on 4 vCPUs, summing to 2.4 min.", "Its runs, timed or not, include those on the perfect crystal, and any on an element, but not those behind its hull of competing phases."]}}